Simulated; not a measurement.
{"formula": "C6H12ClCuNO5", "space_group": "Cc", "property": "band gap and magnetic moments under pressure", "method": {"name": "r²SCAN+rVV10, from cells of slightly less and more volume with the shape and atoms relaxed, at 0 K", "program": "dft", "known_error": "In our tests of r²SCAN on nine mostly stiff crystals without moments, the gap's dE/d ln V was on average 1.0 eV from the measured one and its dE/dP 7 meV per GPa, though a soft crystal's error per GPa can be many times that, and those tests say nothing of a magnet's slopes."}, "notes": ["Its molecules, chains or layers are only weakly bound to one another, so the modulus, and any slope per GPa, is rough.", "The remaining notes are on the crystal's structure and ground state.", "r²SCAN binds monovalent Cu in oxides too weakly against divalent Cu and the metal, by about 0.1 eV for each Cu atom in our test against measurement. So it makes Cu₂O unstable against CuO and Cu, though the real one is stable. r²SCAN binds monovalent Cu in halides too weakly against divalent Cu and the metal, by 0.3 to 0.5 eV for each Cu atom in our tests against measurement. So it makes the real CuCl, CuBr and CuI unstable, and halides with less Cu too stable.", "Without a U, the gap in r²SCAN+rVV10 of a compound with moments on an open d shell can be several times too narrow.", "r²SCAN+rVV10 can choose the wrong magnetic order, or give one to a crystal that really has none."], "caution": "Some of these results are doubtful; see the notes after them.", "structure": {"cell": {"a": 7.863, "b": 19.814, "c": 5.994, "beta": 109.53}, "sites": [["N", "4a", 0.0002, 0.116, -0.0005], ["H", "4a", 0.0063, 0.0771, 0.1142], ["H", "4a", 0.0468, 0.2309, 0.5459], ["H", "4a", 0.1638, 0.2454, 0.9618], ["H", "4a", 0.1844, 0.0745, 0.5814], ["H", "4a", 0.2342, 0.1966, 0.3319], ["H", "4a", 0.2842, 0.0348, 0.0559], ["H", "4a", 0.3046, 0.2033, 0.8302], ["H", "4a", 0.3673, 0.3359, 0.7116], ["H", "4a", 0.3968, 0.0891, 0.9155], ["H", "4a", 0.4471, 0.0992, 0.5287], ["H", "4a", 0.4327, 0.1721, 0.2732], ["H", "4a", 0.4356, 0.2813, 0.5271], ["Cu", "4a", 0.3872, 0.4231, 0.1759], ["C", "4a", 0.177, 0.1998, 0.864], ["C", "4a", 0.186, 0.1372, 0.0174], ["C", "4a", 0.195, 0.3353, 0.3533], ["C", "4a", 0.2663, 0.0764, 0.9317], ["C", "4a", 0.2996, 0.1551, 0.2715], ["C", "4a", 0.3812, 0.3313, 0.5372], ["O", "4a", 0.0299, 0.1947, 0.6481], ["O", "4a", 0.0757, 0.2963, 0.3669], ["O", "4a", 0.1446, 0.0535, 0.706], ["O", "4a", 0.1686, 0.3789, 0.1867], ["O", "4a", 0.32, 0.0985, 0.4245], ["Cl", "4a", 0.2753, 0.4584, 0.8034]], "relaxed_in": "r²SCAN+rVV10", "starting_structure": "a measured one from the Crystallography Open Database"}, "values": {"gap_slope_with_pressure_meV_per_GPa": 10.4, "gap_slope_with_log_volume_eV": -0.26, "least_direct_gap_slope_with_log_volume_eV": 1.19, "log_moment_slope_with_log_volume": null, "hydrostatic_bulk_modulus_GPa": 25.1}, "ground_state": {"method": "r²SCAN+rVV10", "program": "dft", "energy_above_hull_meV_per_atom": 194, "band_gap_eV": 1.64, "magnetic_order": "ferromagnetic", "kind_of_order_is_decided_in_this_method": false}, "notes_on_the_results": {"notes": ["With 2% less and more volume (steps of 0.02 in ln V), and the shape and atoms relaxed, in the same magnetic order, the pressure changes by +0.53 and −0.47 GPa, which is a bulk modulus of 25.1 GPa. Each 1% of volume changes a by 0.27%, b by 0.49% and c by 0.21%, and the angles too.", "The r²SCAN+rVV10 gap changes by +5 meV when squeezed and by −5 meV when stretched, so dE/d ln V is −0.26 eV and dE/dP is 10.4 meV per GPa.", "The least direct gap changes by −22 meV when squeezed and by +25 meV when stretched, so its dE/d ln V is 1.19 eV and its dE/dP is −47.4 meV per GPa.", "The moments are too weak for a slope, at 0.043 μB per atom. From the squeezed cell to the stretched one, the integral of the spin density's size is 0.043, 0.043 and 0.043 μB per atom.", "A slope of under 1 eV in the volume is within the method's error, so even its sign is unsure.", "The remaining notes are on the crystal's structure and ground state.", "The magnetic order is undecided, since the lowest states are too close to rank with confidence."]}, "run_times": {"this_property": ["r²SCAN+rVV10 relaxation in a fixed cell, 9 runs (52 atoms, 108 k-points, spin-polarised): from 55 s (1 step) to 4.5 min (10 steps) on 16 vCPUs (AMD EPYC), summing to 25 min.", "r²SCAN+rVV10 single point with band energies, 3 runs (52 atoms, 108 k-points, spin-polarised): from 41 s (bands at 43 k-points) to 66 s (bands at 39 k-points) on 16 vCPUs (AMD EPYC), summing to 2.8 min.", "Together these used 7.5 vCPU-hours."]}}